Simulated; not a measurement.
{"formula": "Sn5Se5S", "space_group": "C2/m", "property": "band gap", "method": {"name": "HSE06, without phonons or spin–orbit coupling, but for the values that name the coupling", "program": "dft", "known_error": "In our tests HSE06 closed several narrow gaps, of up to 0.3 eV, and an optical one of 0.75 eV. A zero can also be false where the real crystal has a lower symmetry."}, "notes": ["The calculation keeps the crystal's symmetry, so it could miss a gap that needs orbitals or charges to order, or atoms to pair."], "values": {"band_gap_eV": 0.0, "band_gap_with_spin_orbit_eV": 0.0}, "structure": {"cell": {"a": 12.941, "b": 5.778, "c": 8.213, "beta": 108.64}, "sites": [["Sn", "2a", 0, 0, 0], ["Sn", "4i", 0.3334, 0, 0.1717], ["Sn", "4i", 0.3415, 0, 0.6661], ["Se", "2d", 0, 0.5, 0.5], ["Se", "4i", 0.1712, 0, 0.3336], ["Se", "4i", 0.1692, 0, 0.8355], ["S", "2b", 0, 0.5, 0]], "relaxed_in": "r²SCAN+rVV10", "starting_structure": "a calculated one from the Alexandria database"}, "ground_state": {"method": "r²SCAN+rVV10", "program": "dft", "energy_above_hull_meV_per_atom": 74, "band_gap_eV": 0.0, "band_gap_with_spin_orbit_eV": 0.0, "magnetic_order": "none"}, "notes_on_the_results": {"notes": ["When HSE06 is made self-consistent with spin–orbit coupling, there is still no gap."]}, "run_times": {"this_property": ["HSE06 single point with band energies (11 atoms, 60 k-points, bands at 9 k-points): 34 s on 16 vCPUs (AMD EPYC).", "r²SCAN+SOC single point with band energies (11 atoms, 108 k-points, with a search for the band edges over many further k-points): 66 s on 16 vCPUs (AMD EPYC).", "HSE06+SOC single point with band energies (11 atoms, 60 k-points, bands at 3 k-points): 2.9 min on 32 vCPUs (AMD EPYC).", "r²SCAN single point (11 atoms, 36 k-points): 8 s on 4 vCPUs (AMD EPYC).", "r²SCAN single point (11 atoms, 288 k-points): 12 s on 16 vCPUs (AMD EPYC).", "r²SCAN single point with band energies (11 atoms, 200 k-points, bands at 238 k-points): 20 s on 16 vCPUs (AMD EPYC).", "Together these used 2.1 vCPU-hours."]}}